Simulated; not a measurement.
{"formula": "KZnF3", "space_group": "Pm-3m", "property": "relaxed structure and ground state", "method": {"name": "AM05", "program": "VASP 6.6.1", "in_general": "The crystal is relaxed with density functional theory in VASP, a plane-wave PAW code, using AM05, a GGA functional, with spin. DFT starts from a learned potential's guess (PET-MAD or PET-OMat) where that lies near the starting structure, and from the starting structure too where the guess goes far. A few collinear magnetic orders are tried wherever a moment survives, and the relaxation keeps the starting symmetry unless such an order lowers it. All this is at 0 K, for perfectly ordered crystals, without zero-point energy, spin–orbit coupling, a Hubbard U or long-range dispersion forces. VASP gives the energies, forces and stresses, and our own optimiser moves the atoms and the cell, with the stress corrected for the finite cutoff."}, "structure": {"cell": {"a": 4.077}, "sites": [["K", "1a", 0, 0, 0], ["Zn", "1b", 0.5, 0.5, 0.5], ["F", "3c", 0, 0.5, 0.5]], "relaxed_in": "AM05", "starting_structure": "a measured one from the Crystallography Open Database", "before_relaxation": {"space_group": "Pm-3m", "cell": {"a": 4.05}, "sites": [["K", "1a", 0, 0, 0], ["Zn", "1b", 0.5, 0.5, 0.5], ["F", "3c", 0, 0.5, 0.5]]}}, "values": {"volume_Å3_per_atom": 13.55, "density_g_per_cm3": 3.96, "band_gap_eV": 3.77, "least_direct_gap_eV": 5.47, "magnetic_order": "none"}, "measured": ["Measured at an unlisted temperature: a = 4.050 Å (Wyckoff, The Structure of Crystals, second edition, 1931; COD 5910077). Cells that old were often given in kX units, and so may be 0.2% too short. The relaxed volume is 2.0% larger."], "notes_on_the_results": {"notes": ["Relaxed KZnF₃: space group Pm-3m, 5 atoms in the primitive cell, 13.55 Å³ per atom, 3.96 g/cm³", "Neighbours: K has 12 F at 2.88 Å [KF₁₂ cuboctahedron]. Zn has 6 F at 2.04 Å [ZnF₆ octahedron]. F has 2 Zn at 2.04 Å (180° apart) and 4 K at 2.88 Å. The shortest K–Zn distance is 3.53 Å.", "Elemental F couldn't be calculated in AM05, so there is no formation energy.", "Magnetism: no moments survive from a start with parallel spins.", "Band gap (AM05): 3.77 eV, indirect, from R to Γ. The least direct gap is 5.47 eV, at Γ."]}, "run_times": {"this_calculation": ["VASP, AM05 single point, 2 runs (5 atoms): 14 s (250 k-points) and 20 s (5×5×5 k-mesh, spin-polarised, light settings) on 16 vCPUs (AMD EPYC).", "The learned potential PET-OMat, finite-difference Hessian to precondition DFT's relaxation (5 atoms): 10 s on 4 vCPUs (AMD EPYC).", "VASP, AM05 relaxation (5 atoms, 5×5×5 k-mesh, 3 steps): 22 s on 16 vCPUs (AMD EPYC).", "VASP, AM05 single point with band energies (5 atoms, 128 k-points, bands at 52 k-points): 19 s on 16 vCPUs (AMD EPYC).", "Together these used 21 vCPU-minutes."]}}